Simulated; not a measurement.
{"formula": "C10H12CuN8S2", "space_group": "P2_1/c", "property": "effective masses", "method": {"name": "r²SCAN+rVV10 without spin–orbit coupling or phonons, as the bare bands' conductivity masses, averaged over each edge's carriers at 300 K", "program": "The DFT code and BoltzTraP2 26.3.1"}, "notes": ["A carrier's mass is the harmonic mean over directions.", "The distance to the next band is the least at one k-point, among the states within 0.1 eV of the edge.", "A density-of-states mass is that of one band with both spins which would hold as many carriers.", "Spin–orbit coupling splits a degenerate valence top, and can make the holes' density-of-states mass lighter.", "The moments are held in their order, which a real crystal may have lost at 300 K. Another order, even of nearly the same energy, can halve or double a heavy mass.", "Values are capped at 50 mₑ. A heavier mass is only rough, and the interpolation's noise can make it far too light.", "Coordinates of k are in the reciprocal axes of the conventional cell.", "The remaining notes are on the crystal's structure and ground state.", "Without a U, the gap in r²SCAN+rVV10 of a compound with moments on an open d shell can be several times too narrow.", "r²SCAN+rVV10 can choose the wrong magnetic order, or give one to a crystal that really has none."], "caution": "Some of these results are doubtful; see the notes after them.", "values": {"electron_mass_mₑ": "over 50", "electron_masses_by_direction_mₑ": {"at 3° from c": "over 50", "along b": "over 50", "at 3° from the normal to the bc plane": "over 50"}, "electron_density_of_states_mass_mₑ": 20, "effective_density_of_conduction_states_at_300_K_per_cm3": 2.3e+21, "conduction_bottom_at": "zone-boundary point k = (0, 0, 0.5)", "distance_to_the_next_conduction_band_of_its_spin_eV": 0.0, "distance_to_the_conduction_bottom_of_the_other_spin_eV": 2.29, "hole_mass_mₑ": 9.8, "hole_masses_by_direction_mₑ": {"at 11° from c": 7.2, "along b": 7.9, "at 11° from the normal to the bc plane": 24}, "hole_density_of_states_mass_mₑ": 9.3, "effective_density_of_valence_states_at_300_K_per_cm3": 7.1e+20, "valence_top_at": "zone-boundary point k = (0.5, 0.5, −0.5)", "distance_to_the_next_valence_band_of_its_spin_eV": 0.0, "distance_to_the_valence_top_of_the_other_spin_eV": 0.04}, "structure": {"cell": {"a": 9.617, "b": 8.47, "c": 9.047, "beta": 108.9}, "sites": [["Cu", "2a", 0, 0, 0], ["C", "4e", 0.0614, 0.1253, 0.7157], ["C", "4e", 0.2327, 0.7462, 0.5978], ["C", "4e", 0.3057, 0.557, 0.4876], ["C", "4e", 0.4485, 0.0339, 0.424], ["C", "4e", 0.4698, 0.6003, 0.18], ["N", "4e", -0.0054, 0.0737, 0.7934], ["N", "4e", 0.1884, 0.6096, 0.525], ["N", "4e", 0.3708, 0.7278, 0.1033], ["N", "4e", 0.4197, 0.6526, 0.5339], ["H", "4e", 0.1681, 0.6756, 0.1437], ["H", "4e", 0.3082, 0.0526, 0.9278], ["H", "4e", 0.3739, 0.5574, 0.857], ["H", "4e", 0.3784, 0.1255, 0.4476], ["H", "4e", 0.4017, 0.5107, 0.2096], ["H", "4e", 0.4537, 0.1478, 0.2121], ["S", "4e", 0.1518, 0.1928, 0.6066]], "relaxed_in": "r²SCAN+rVV10", "starting_structure": "a measured one from the Crystallography Open Database"}, "ground_state": {"method": "r²SCAN+rVV10", "program": "dft", "energy_above_hull_meV_per_atom": 225, "magnetic_order": "ferromagnetic", "kind_of_order_is_decided_in_this_method": false}, "notes_on_the_results": {"notes": ["The conduction band comes within 0.02 eV of its bottom at the zone-boundary point k = (0.5, 0.5, −0.5) too.", "Electrons, whose edge lies at the zone-boundary point k = (0, 0, 0.5): 200 mₑ at 3° from c, 430 along b and 2700 at 3° from the normal to the bc plane, with a harmonic mean of 390. Their band comes within 0.02 eV of that edge at the zone-boundary point k = (0.5, 0.5, −0.5), where the gap counts as direct. Their density-of-states mass, that of one band with both spins which would hold as many carriers as all their valleys do, is 20.3 mₑ. Two bands of one spin meet at the edge, to within 5 meV. The other spin's edge lies about 2.29 eV higher.", "Two bands of one spin meet at the valence top, to within 5 meV.", "HSE06 puts the conduction bottom at zone-boundary point k = (0.5, 0, 0), so the electrons' masses may differ from these.", "HSE06 puts the valence top at Γ, so the holes' masses may differ from these.", "The gap of these bands, 1.47 eV, is well under HSE06's, 3.21, but HSE06 can overstate the gaps of such compounds, so either may be the nearer.", "The remaining notes are on the crystal's structure and ground state.", "Its volume ends 6% smaller than in the measured structure from which it began. The calculation leaves out thermal and zero-point expansion.", "The magnetic order is undecided, since the lowest states are too close to rank with confidence."], "on_the_method": {"known_error": "We have no test on magnets or on bands as narrow as its electrons' and holes', whose masses depend strongly on the functional, and whose real carriers often hop as small polarons."}}, "run_times": {"this_property": ["r²SCAN+rVV10 single point with band energies, 6 runs (66 atoms, 64 k-points, spin-polarised): from 55 s (bands at 2 k-points) to 3.9 min (bands at 320 k-points) on 16 vCPUs (AMD EPYC), summing to 12 min.", "BoltzTraP2, band interpolation and Boltzmann transport (66 atoms, 14 bands, 320 irreducible k-points): 5 s on 4 vCPUs (AMD EPYC).", "Together these used 3.3 vCPU-hours."]}}